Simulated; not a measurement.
{"formula": "K2LiCoCl6", "space_group": "P-3m1", "property": "electric field gradients and quadrupole couplings", "method": {"name": "r²SCAN+U+rVV10 (U = 2.3 eV on Co)", "program": "dft", "known_error": "In our tests on 74 crystals, none a known magnet or with a U, 83 quadrupole couplings lay typically 10% from the measured ones, but small ones can be far off, and in four salts with nearly degenerate d orbitals Fe's Mössbauer splittings were mostly 1.6 to 3 times too large."}, "notes": ["The gradients are for atoms at rest. Vzz is the tensor's principal value of largest size. A coupling is the size of eQVzz/h, for the isotope's tabulated quadrupole moment Q (Stone, IAEA, INDC(NDS)-0833, 2021).", "The remaining notes are on the crystal's structure and ground state.", "In a compound of low-spin Fe, Co or Ni without moments, the gap in r²SCAN+U+rVV10 can be too wide as well as too narrow."], "values": {"sites": {"K": {"Vzz_1e21_V_per_m2": 0.92, "asymmetry": 0.0, "isotope": "39K", "quadrupole_coupling_size_MHz": 1.34, "highest_NQR_line_MHz": 0.669}, "Li": {"Vzz_1e21_V_per_m2": 0.031, "asymmetry": 0.0, "isotope": "7Li", "quadrupole_coupling_size_MHz": 0.03, "highest_NQR_line_MHz": 0.015}, "Co": {"Vzz_1e21_V_per_m2": 0.2, "asymmetry": 0.0, "isotope": "59Co", "quadrupole_coupling_size_MHz": 2.06, "highest_NQR_line_MHz": 0.441}, "Cl": {"Vzz_1e21_V_per_m2": 16.6, "asymmetry": 0.11, "Vzz_axis": "towards a neighbouring Co", "isotope": "35Cl", "quadrupole_coupling_size_MHz": 32.8, "highest_NQR_line_MHz": 16.4}}}, "structure": {"cell": {"a": 6.694, "c": 5.875}, "sites": [["K", "2d", "1/3", "2/3", 0.2834], ["Li", "1a", 0, 0, 0], ["Co", "1b", 0, 0, 0.5], ["Cl", "6i", 0.1592, 0.8408, 0.7242]], "relaxed_in": "r²SCAN+U+rVV10 (U = 2.3 eV on Co)", "starting_structure": "a calculated one, made by putting other elements into a structure from the Materials Project or the Crystallography Open Database and relaxing it with the learned potential PET-OMat"}, "ground_state": {"method": "r²SCAN+U+rVV10", "program": "dft", "energy_above_hull_meV_per_atom": 38, "magnetic_order": "none"}, "notes_on_the_results": {"notes": ["Among the atoms of Cl, Vzz lies along 3 different directions.", "By Löwdin's projections, Cl's p orbital along the axis of Vzz holds 1.67 electrons, and the two across it 1.95 each on average. These counts move charge from anions to cations, so they compare only between sites with like neighbours, and to about 0.03 electron. In our tests such counts followed large changes of a gradient, but not always those of about 10%."]}, "run_times": {"this_property": ["r²SCAN+U+rVV10 single point with electric field gradients (10 atoms, 180 k-points): 26 s on 4 vCPUs (Intel Xeon).", "r²SCAN+U+rVV10 single point (10 atoms, 180 k-points): 31 s on 4 vCPUs (Intel Xeon).", "Together these used 3.8 vCPU-minutes."]}}